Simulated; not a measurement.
{"formula": "Sc5Ni2PtIn2", "space_group": "P4/mbm", "property": "relaxed structure and formation energy", "method": {"name": "r²SCAN", "program": "dft", "known_error": "On alloys and other crystals with few anions or none in our tests, it missed measured formation enthalpies by 0.05 eV per atom and volumes by 1.5% on average. Its competing phases and elements may have used any of our builds. Put on one zero, their energies agreed within 0.13 meV per atom in nine of ten, but about one magnetic run in fifty ended in another state."}, "notes": ["A learned potential took the relaxation's first steps, and DFT finished it. No distortion of lower symmetry was looked for, except any that an order of spins or orbitals brings, so the crystal may be unstable against one.", "The values with spin–orbit coupling rest on a further run, with no atom moved. All the others leave it out.", "The hull is built from a list of measured and predicted phases of these elements, in the same method. Most of those were relaxed by a learned potential and then loosely by DFT, which in a few left the potential's cell as it was.", "In our tests the cohesive energies of 22 transition metals missed by 0.4 eV per atom on average, and a compound carries its elements' errors in proportion.", "The states at the Fermi level are averaged over about 0.1 eV.", "A label such as Sc1 counts that element's sites, in the structure's order.", "The formation energy is relative to hcp Sc (ferromagnetic in r²SCAN, unlike the real metal; the moments lower that metal by about 40 meV per Sc atom), ferromagnetic fcc Ni, fcc Pt and tetragonal In.", "Our list of phases has no other structure of this formula, so none was compared."], "structure": {"cell": {"a": 10.862, "c": 3.261}, "sites": [["Sc", "2c", 0, 0.5, 0.5], ["Sc", "8j", 0.0689, 0.1996, 0.5], ["Ni", "4g", 0.3688, 0.8688, 0], ["Pt", "2a", 0, 0, 0], ["In", "4g", 0.1739, 0.6739, 0]], "relaxed_in": "r²SCAN", "before_relaxation": {"source": "a calculated one from the Alexandria database", "space_group": "P4/mbm", "cell": {"a": 10.955, "c": 3.275}, "sites": [["Sc", "2c", 0, 0.5, 0.5], ["Sc", "8j", 0.0681, 0.1993, 0.5], ["Ni", "4g", 0.3692, 0.8692, 0], ["Pt", "2a", 0, 0, 0], ["In", "4g", 0.1744, 0.6744, 0]]}}, "values": {"formation_energy_eV_per_atom": -0.651, "energy_above_hull_meV_per_atom": 63, "cohesive_energy_eV_per_atom": 4.64, "band_gap_eV": 0.0, "states_at_fermi_level_per_eV_per_atom": 0.64, "unenhanced_sommerfeld_coefficient_mJ_per_K2_per_mol_of_atoms": 1.51, "density_g_per_cm3": 6.62, "volume_Å3_per_atom": 19.24, "magnetic_order": "none", "formation_energy_with_spin_orbit_eV_per_atom": -0.649, "band_gap_with_spin_orbit_eV": 0.0, "states_at_fermi_level_with_spin_orbit_per_eV_per_atom": 0.65, "dimensions_of_bonding": 3, "is_polar": false, "nearest_neighbours_Å": {"Sc–Ni": 2.55, "Sc–Pt": 2.81, "Ni–In": 2.99}, "neighbours": {"Sc1": "4 Ni at 2.59 Å, 4 In at 3.13 Å and 6 Sc (2 at 3.26 and 4 at 3.35 Å)", "Sc2": "2 Ni at 2.55 Å (80° apart), 2 Pt at 2.81 Å, 5 Sc (2 at 3.24, 2 at 3.26 and 1 at 3.35 Å) and 4 In (2 at 3.25 and 2 at 3.39 Å)", "Ni": "6 Sc (4 at 2.55 and 2 at 2.59 Å), 3 In (1 at 2.99 and 2 at 3.35 Å) and 2 Ni at 3.26 Å", "Pt": "8 Sc at 2.81 Å and 2 Pt at 3.26 Å", "In": "3 Ni (1 at 2.99 and 2 at 3.35 Å), 10 Sc (2 at 3.13, 4 at 3.25 and 4 at 3.39 Å) and 2 In at 3.26 Å"}, "lowest_mixture_of_other_formulas": [{"formula": "Sc5Ni2In4", "space_group": "Pbam", "share_of_atoms": 0.55, "formation_energy_eV_per_atom": -0.594, "structure_is_from": "the Materials Project"}, {"formula": "Sc2Pt", "space_group": "Pnma", "share_of_atoms": 0.3, "formation_energy_eV_per_atom": -1.047, "structure_is_from": "the Materials Project"}, {"formula": "ScNi2", "space_group": "Fd-3m", "share_of_atoms": 0.15, "formation_energy_eV_per_atom": -0.488, "structure_is_from": "the Materials Project"}], "energy_above_that_mixture_meV_per_atom": 63}, "notes_on_the_results": {"notes": ["No lower state came from starting with parallel or opposed spins."]}, "run_times": {"relaxation_and_ground_state": ["The learned potential PET-OMat, first guess at the structure, which DFT may not use (20 atoms): 7 s on 4 vCPUs (Intel Xeon).", "r²SCAN single point, 2 runs (20 atoms): 31 s (108 k-points, light settings) and 59 s (32 k-points, spin-polarised) on 4 vCPUs (Intel Xeon).", "r²SCAN single point, 10 runs: from 14 s (20 atoms, 108 k-points, spin-polarised, light settings) to 53 s (40 atoms, 54 k-points, spin-polarised, light settings) on 16 vCPUs (Intel Xeon), summing to 4.7 min.", "r²SCAN relaxation (20 atoms, 108 k-points, 5 steps): 9 s on 16 vCPUs (AMD EPYC).", "r²SCAN single point with band energies (20 atoms, 108 k-points, bands at 90 k-points): 34 s on 16 vCPUs (Intel Xeon).", "r²SCAN single point with density of states (20 atoms, 81 k-points, 648-point k-mesh for the density of states): 29 s on 16 vCPUs (Intel Xeon).", "r²SCAN+SOC single point with density of states (20 atoms, 81 k-points, 648-point k-mesh for the density of states): 93 s on 16 vCPUs (Intel Xeon).", "Together these used 2.1 vCPU-hours."]}}